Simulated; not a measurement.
{"formula": "CaBi2HfO6", "space_group": "R3", "property": "point defect", "of": {"defect": "F on O's site", "site": ["O", "9b", 0.0284, 0.7519, 0.6079]}, "method": {"name": "r²SCAN supercell at one k-point, searched from several starting structures in PBEsol, corrected for its size, and set against HSE06's band edges", "program": "VASP 6.6.1, with our DFT code for the band edges and the permittivity, and pydefect 0.10.1 for the correction"}, "notes": ["Only the nearest neighbours are listed, so longer bonds may be left out. In such a compound of Bi, HSE06's gap may be too wide as well as too narrow, and the levels' depths err with it. The edges' error also passes into the formation energies of charged states, and of those with a shallow or localised carrier.", "The remaining notes are on the crystal's structure and ground state.", "With spin–orbit coupling a gap in r²SCAN is usually too narrow, so it needn't be nearer the real one than the gap without."], "caution": "Some of these results are doubtful; see the notes after them.", "values": {"host_band_gap_eV": 4.29, "stable_charges": [1], "further_charges_may_be_stable": true, "transition_levels": [], "formation_energy_with_fermi_level_at_valence_band_top_eV": {"+1": -1.85}, "formation_energy_with_fermi_level_in_mid_gap_eV": 0.29, "growth_for_these_energies": {"favours_the_defect": "most", "chemical_potentials_from_elements_at_0_K_eV": {"F": -4.01, "O": -2.14}, "in_equilibrium_with": ["the phases into which the crystal would decompose, in its place", "elemental Bi", "solid Bi₂O₃ from the Materials Project", "solid CaHfO₃ from the Materials Project", "solid CaF₂ from the Materials Project", "solid HfO₂ from the Materials Project"]}}, "structure": {"cell": {"a": 5.913, "c": 14.847}, "sites": [["Ca", "3a", 0, 0, 0], ["Bi", "3a", 0, 0, 0.2172], ["Bi", "3a", 0, 0, 0.7148], ["Hf", "3a", 0, 0, 0.5053], ["O", "9b", 0.0123, 0.4195, 0.78], ["O", "9b", 0.0284, 0.7519, 0.6079]], "relaxed_in": "r²SCAN", "starting_structure": "a calculated one from the Alexandria database"}, "ground_state": {"method": "r²SCAN", "program": "our DFT code", "energy_above_hull_meV_per_atom": 54, "magnetic_order": "none"}, "notes_on_the_results": {"notes": ["Charges from +1 to −1 were calculated, in a supercell of 60 atoms whose images lie 10.3 Å apart. There, at one mean-value k-point, away from Γ, VASP relaxed 13 defect structures with PBEsol, and then, with r²SCAN, the best at each charge that the defect held. A relaxation stops, often at its first step in the second functional, once it is predicted to gain under 4 meV more in the first or 8 meV in the second, and that gain is counted. One that runs out of steps may have up to 50 meV left. The size correction (after Kumagai and Oba) uses a static permittivity of 24 to 36 by axis. Of two sites it is on the one that is lowest at a charge of +1, by 0.21 eV in PBEsol. Its other charges were started only there, and on another site its levels may differ.", "Aligned by the mean electrostatic potential, HSE06's valence-band top lies 0.50 eV below r²SCAN's, and its conduction-band bottom 0.19 eV above r²SCAN's, whose gap is 3.59 eV with the supercell's settings. These values leave out spin–orbit coupling, which narrows the ground state's gap by 0.59 eV. Unless it is said below, a deep level stays put while those edges move, so its depth changes by that edge's shift.", "At a charge of +1, it has 1 Ca at 2.23 Å, 1 Hf at 2.24 Å, 2 Bi at 2.63 to 2.66 Å and 1 O at 2.68 Å, where O had 1 Hf at 2.18 Å, 2 Bi at 2.22 to 2.48 Å, 1 Ca at 2.27 Å and 1 O at 2.70 Å, and lies 0.3 Å off the site. At a charge of −1, it has 1 Ca at 2.27 Å, 1 Hf at 2.28 Å, 2 O at 2.59 to 2.71 Å and 2 Bi at 2.62 to 2.72 Å, where O had 1 Hf at 2.18 Å, 2 Bi at 2.22 to 2.48 Å, 1 Ca at 2.27 Å and 1 O at 2.82 Å (of which 1 Bi is now 3.31 Å away), and lies 1.3 Å off the site.", "These energies put the crystal 54 meV per atom above its competing phases of other formulas, so it is taken as level with them, which narrows the chemical potentials' range or fixes them.", "The following capture's numbers are only for information, and aren't settled, since the energy of one of its two charges isn't. At a charge of −1 the defect can capture a hole from the valence-band top, which frees 3.20 eV. The atoms then move, by 4.4 amu^½ Å in mass-weighted distance, and give 0.99 eV to phonons, so the emission peaks at 2.21 eV. Of that relaxation, 0.32 eV is the correction for the cell's size, mostly for the ions' polarisation beyond it. The motion and its forces are only those within the cell. By the forces that set off that motion, the phonons' mean energy is 39 meV, and so the Huang–Rhys factor is 25. That makes the band 0.46 eV wide at half its height in the cold, and 0.58 eV at 300 K. The two states' parabolas cross 1.2 eV up, which is the classical barrier to capture without light. Any error in HSE06's gap passes into these energies. This capture is at the level (0/−1), 3.20 eV above the valence-band top and 1.09 eV below the conduction-band bottom. That isn't among the levels above, since the state at a charge of 0 misses being stable by 0.12 eV where it comes nearest. In that state, with one unpaired electron and 70% of the atoms' spin on one Bi, it has 1 Hf at 2.23 Å, 1 Ca at 2.25 Å, 1 Bi at 2.55 Å and 1 O at 2.65 Å, where O had 1 Hf at 2.18 Å, 2 Bi at 2.22 to 2.48 Å and 1 Ca at 2.27 Å (of which 1 Bi is now 3.05 Å away), and lies 0.9 Å off the site.", "At a charge of −1 at least one starting structure didn't settle, or rearranged the whole cell, and is left out.", "At a charge of −1, but for the move of the conduction-band bottom to HSE06's, electrons are bound hardly more deeply than in the perfect crystal, if at all, and may lie on the host. So that charge isn't counted. Whether a charge more negative than +1 is stable isn't known, since that turns on an energy that this method can't give.", "These numbers aren't settled, and are only for information. With the Fermi level at the valence-band top, the formation energy came out at 1.59 eV at a charge of 0 and 4.78 eV at −1. Counted from the valence-band top, the runs put the level (+1/−1) at 3.32 eV.", "F₂ and O₂ are taken as no richer than at 1000 K and 1 bar, and all else is at 0 K. With the Fermi level less than 1.85 eV above the valence-band top its energy is below zero, so it would form until it had pushed the Fermi level back. No growth is in equilibrium with so unstable a crystal. Its own atoms' chemical potentials are on average 0.05 eV higher than those that are used, and one element's may be many times that, which would shift the formation energies, but not the levels.", "The remaining notes are on the crystal's structure and ground state.", "Without spin–orbit coupling, a wide gap in r²SCAN of an oxide of Bi is typically within about 10% of the measured edge of absorption."], "on_the_method": {"known_error": "Twenty donors' levels were 0.15 eV from measured ones on average, but the seven deeper than 0.1 eV were 0.4 off and the worst 1.4; formation energies were 0.5 eV off for Schottky and Frenkel pairs, nearly all in halides, and a like calculation of neutral oxygen vacancies was 0.8 eV off."}}, "run_times": {"this_property": ["Our DFT code, r²SCAN single point (10 atoms, 4×4×4 k-mesh): 7 s on 4 vCPUs (AMD EPYC).", "Our DFT code, HSE06 single point with band energies (10 atoms, 50 k-points, bands at 2 k-points): 36 s on 16 vCPUs (AMD EPYC).", "Our DFT code, r²SCAN single point with band energies (10 atoms, 5×5×5 k-mesh, bands at 4 k-points): 10 s on 4 vCPUs (AMD EPYC).", "Our DFT code, r²SCAN DFPT Γ-point phonons, permittivity and Born charges with their ground state (10 atoms, 4×4×4 k-mesh, further k-points of its own for the field's response): 26 s on 16 vCPUs (AMD EPYC).", "pydefect, finite-size charge corrections, 13 runs: 2 to 3 s each on 4 vCPUs (AMD EPYC), summing to 32 s.", "Its runs, timed or not, include those on the perfect crystal, and any on an element, but not those behind its hull of competing phases."]}}